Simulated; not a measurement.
{"formula": "Cs2TlTaO4", "space_group": "Imm2", "property": "spin–orbit splittings at the band edges", "method": {"name": "r²SCAN with spin–orbit coupling", "program": "dft", "known_error": "In our tests on 11 semiconductors with no atom heavier than tellurium, r²SCAN's split-off energies were typically 5% under the measured ones (in Carrier and Wei, arXiv:cond-mat/0403409), while its gaps are usually too narrow, and its spin splittings have had only one test against measurement (Sakano et al., arXiv:1205.3005)."}, "notes": ["The bands, and so the gap, were made self-consistent with spin–orbit coupling, with no atom moved.", "Coordinates of k are in the reciprocal axes of the conventional cell.", "The remaining notes are on the crystal's structure and ground state.", "In a wide-gap oxide of Ti, V, Nb, Ta, Mo or W, the gap in r²SCAN is typically 0 to 15% below the measured edge of absorption, by our tests.", "With spin–orbit coupling a gap in r²SCAN is usually too narrow, so it needn't be nearer the real one than the gap without."], "values": {"r²SCAN_gap_without_the_coupling_eV": 4.11, "r²SCAN_gap_with_the_coupling_eV": 3.94, "valence_top_at": "zone-boundary point k = (0.5, 0.5, 0.5)", "conduction_bottom_at": "near k = (0.35, 0, 0)", "valence_spin_splitting_meV": 27, "conduction_spin_splitting_meV": 24}, "structure": {"cell": {"a": 6.358, "b": 8.885, "c": 6.946}, "sites": [["Cs", "4d", 0, 0.2492, 0], ["Tl", "2a", 0, 0, 0.4584], ["Ta", "2b", 0, 0.5, 0.555], ["O", "4c", 0.2605, 0, 0.2103], ["O", "4d", 0, 0.3274, 0.4078]], "relaxed_in": "r²SCAN", "starting_structure": "a calculated one from the Open Quantum Materials Database"}, "ground_state": {"method": "r²SCAN", "program": "dft", "energy_above_hull_meV_per_atom": 5, "magnetic_order": "none"}, "notes_on_the_results": {"notes": ["Without the coupling, neither edge is a threefold level that lies clear of the other bands, so no split-off energy is given.", "Spins at the valence edge: the band's two branches lie 27 meV apart, with their spins along [0 0 1]. The edge is a valley away from the k-points at which time reversal makes them meet, so it has no linear coefficient. Of such points the band comes nearest to the edge at the zone-boundary point k = (0.5, 0.5, 0), 150 meV lower, near which its branches part by 2αk, with α of 0.09 eV Å roughly along [1 −1 0], under 0.05 roughly along [2 1 0], and next to nothing at right angles to both.", "Spins at the conduction edge: the band's two branches lie 24 meV apart, with their spins along [0 1 0]. The edge is a valley away from the k-points at which time reversal makes them meet, so it has no linear coefficient. Of such points the band comes nearest to the edge at the zone-boundary point k = (0.5, 0.5, 0), 150 meV higher, near which its branches part by 2αk, with α of 0.40 eV Å along [0 0 1], 0.22 along [2 −1 0], and 0.05 at right angles to both."]}, "run_times": {"this_property": ["r²SCAN+SOC single point with band energies (8 atoms, 48 k-points, with a search for the band edges over many further k-points): 15 s on 16 vCPUs (Intel Xeon)."]}}